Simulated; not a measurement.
{"formula": "Cs3WH7", "space_group": "Fmm2", "property": "relaxed structure and formation energy", "method": {"name": "r²SCAN", "program": "dft", "known_error": "On compounds other than oxides and halides in our tests, it missed measured formation enthalpies by 0.06 eV per atom and volumes by 1.6% on average. Its competing phases and elements may have used any of our builds. Put on one zero, their energies agreed within 0.13 meV per atom in nine of ten, but about one magnetic run in fifty ended in another state."}, "notes": ["A learned potential took the relaxation's first steps, and DFT finished it. No distortion of lower symmetry was looked for, except any that an order of spins or orbitals brings, so the crystal may be unstable against one.", "The values with spin–orbit coupling rest on a further run, with no atom moved and the spins started along c. All the others leave it out.", "The hull is built from a list of measured and predicted phases of these elements, in the same method. Most of those were relaxed by a learned potential and then loosely by DFT, which in a few left the potential's cell as it was.", "In our tests the cohesive energies of 22 transition metals missed by 0.4 eV per atom on average, and a compound carries its elements' errors in proportion.", "The formation energy leaves out zero-point energy, which matters with so much hydrogen.", "A label such as Cs1 counts that element's sites, in the structure's order.", "The formation energy is relative to bcc Cs, bcc W and H₂ molecules.", "Our list of phases has no other structure of this formula, so none was compared.", "Its gap is called direct or indirect in the zone of the magnetic cell, which is twice as large as the crystal's primitive cell and folds its bands.", "The magnetic orders were compared without spin–orbit coupling, which is strong on W, and can change which is lowest.", "r²SCAN can choose the wrong magnetic order, or give one to a crystal that really has none."], "caution": "Some of these results are doubtful; see the notes after them.", "values": {"formation_energy_eV_per_atom": -0.193, "energy_above_hull_meV_per_atom": 57, "cohesive_energy_eV_per_atom": 2.59, "band_gap_eV": 1.78, "gap_is_direct": false, "least_direct_gap_eV": 1.84, "density_g_per_cm3": 4.68, "volume_Å3_per_atom": 19.0, "magnetic_order": "antiferromagnetic", "kind_of_order_is_decided_in_this_method": true, "net_moment_μB_per_formula_unit": 0.0, "formation_energy_with_spin_orbit_eV_per_atom": -0.188, "band_gap_with_spin_orbit_eV": 1.76, "dimensions_of_bonding": 3, "is_polar": true, "nearest_neighbours_Å": {"W–H": 1.78, "Cs–H": 2.89}, "neighbours": {"Cs1": "7 H at 2.93 to 3.08 Å", "Cs2": "10 H at 2.89 to 3.43 Å", "W": "7 H at 1.78 to 1.86 Å [WH₇ pentagonal bipyramid]", "H1": "1 W at 1.81 Å and 5 Cs (1 at 2.93 and 4 at 3.43 Å)", "H2": "1 W at 1.86 Å and 5 Cs (1 at 3.06, 2 at 3.28 and 2 at 3.35 Å)", "H3 and H4": "1 W at 1.78 to 1.80 Å and 3 Cs at 2.89 to 3.11 Å"}, "lowest_mixture_of_other_formulas": [{"formula": "Cs3WH8", "space_group": "I-42m", "share_of_atoms": 0.873, "formation_energy_eV_per_atom": -0.254, "structure_is_by_analogy": true}, {"formula": "CsH", "space_group": "Fm-3m", "share_of_atoms": 0.109, "formation_energy_eV_per_atom": -0.26, "structure_is_from": "the Materials Project"}, {"formula": "W", "share_of_atoms": 0.018}], "energy_above_that_mixture_meV_per_atom": 57}, "structure": {"cell": {"a": 9.344, "b": 9.833, "c": 9.101}, "sites": [["Cs", "4a", 0, 0, 0], ["Cs", "8b", 0.25, 0.25, 0.2349], ["W", "4a", 0, 0, 0.4792], ["H", "4a", 0, 0, 0.6784], ["H", "8c", 0, 0.1894, 0.4789], ["H", "8d", 0.1092, 0, 0.3191], ["H", "8d", 0.1849, 0, 0.5358]], "relaxed_in": "r²SCAN", "before_relaxation": {"source": "a calculated one from the Alexandria database", "space_group": "Fmm2", "cell": {"a": 9.333, "b": 9.795, "c": 9.072}, "sites": [["Cs", "4a", 0, 0, 0], ["Cs", "8b", 0.25, 0.25, 0.2357], ["W", "4a", 0, 0, 0.4802], ["H", "4a", 0, 0, 0.6809], ["H", "8c", 0, 0.191, 0.4799], ["H", "8d", 0.1098, 0, 0.3186], ["H", "8d", 0.1861, 0, 0.537]]}}, "notes_on_the_results": {"notes": ["The relaxed crystal is itself among the listed phases, one from Alexandria.", "Without a U, the gap in r²SCAN of a compound with moments on an open d shell can be several times too narrow."]}, "run_times": {"relaxation_and_ground_state": ["The learned potential PET-MAD, first guess at the structure, which DFT may not use (11 atoms): 14 s on 4 vCPUs (Intel Xeon).", "r²SCAN single point, 10 runs: from 5 s (11 atoms, 3×3×3 k-mesh, light settings) to 15 s (11 atoms, 192 k-points, spin-polarised) on 4 vCPUs, summing to 95 s.", "r²SCAN single point, 2 runs (22 atoms, spin-polarised): 6 s (32 k-points, light settings) and 13 s (96 k-points) on 16 vCPUs (AMD EPYC).", "r²SCAN relaxation (11 atoms, 4×4×4 k-mesh, spin-polarised, 6 steps): 10 s on 16 vCPUs (AMD EPYC).", "r²SCAN single point with band energies, 3 runs (22 atoms, spin-polarised): from 7 s (16 k-points, bands at 11 k-points) to 24 s (96 k-points, bands at 55 k-points) on 16 vCPUs (AMD EPYC), summing to 44 s.", "r²SCAN+SOC single point with band energies (22 atoms, 16 k-points, bands at 11 k-points): 14 s on 16 vCPUs (AMD EPYC).", "Together these used 30 vCPU-minutes."]}}